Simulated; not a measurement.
{"formula": "In2GeSe", "space_group": "I-42d", "property": "orbital make-up of the electronic states", "method": {"name": "r²SCAN+rVV10, with Löwdin's projections of the states", "program": "our DFT code", "known_error": "In our tests on 61 crystals, our DFT code and VASP agreed within 0.05 eV on a centre and 1 point on a share nine times in ten, but another choice of orbitals often changes a share by 10 to 60% of itself, and typically moves a centre by 0.1 eV, or by 0.3 for an early metal's d and 0.7 for a metal's p."}, "notes": ["Our DFT code projects the states on free atoms' orbitals, made orthogonal by Löwdin's method, and our own script averages over energy, so counts and shares are approximate.", "A shell's centre is the mean energy of the middle 80% of its filled states, over all its element's atoms, and its marks are the means around their 10% and 90% points. Its count includes its share of the bonds, so a formally empty shell has one too.", "Energies are from the valence-band top, and states are counted down to −17 eV. A shell may have gaps between its marks, so its centre is a mean and needn't be a level. Weight in a distant band can pull a mark far out, and the centre too.", "The shares of the highest filled and the lowest empty state are means over any states that are degenerate with them. Those within 0.3 eV can differ, since a flatter band nearby can outweigh that state.", "The rest of the states lies in shells that aren't named, such as most elements' outer s, or in no orbital, as between the atoms.", "These states are calculated without spin–orbit coupling, which would split In 5p and Se 4p."], "caution": "Some of these results are doubtful; see the notes after them.", "values": {"filled_shells": {"In 5s": {"electrons_per_atom": 1.1, "centre_eV": -5.4, "lower_mark_eV": -9.5, "upper_mark_eV": -1.9}, "In 5p": {"electrons_per_atom": 1.6, "centre_eV": null, "lower_mark_eV": null, "upper_mark_eV": -0.6}, "Ge 4s": {"electrons_per_atom": 1.3, "centre_eV": -8.11, "lower_mark_eV": -9.6, "upper_mark_eV": -4.1}, "Ge 4p": {"electrons_per_atom": 3.1, "centre_eV": -1.99, "lower_mark_eV": -5.5, "upper_mark_eV": -0.3}, "Se 4p": {"electrons_per_atom": 4.5, "centre_eV": -3.21, "lower_mark_eV": -5.5, "upper_mark_eV": -1.2}}, "shares_within_0.3_eV_of_the_valence_band_top_percent": {"Ge 4p": 50, "In 5p": 23, "Se 4p": 22, "In 5s": 3, "the rest": 2}, "shares_within_0.3_eV_of_the_conduction_band_bottom_percent": {"In 5s": 49, "Ge 4s": 17, "In 5p": 11, "Ge 4p": 6, "Se 4p": 5, "the rest": 12}, "shares_of_the_highest_filled_state_percent": {"Ge 4p": 47, "Se 4p": 33, "In 5p": 15, "In 5s": 3, "the rest": 2}, "shares_of_the_lowest_empty_state_percent": {"In 5s": 56, "Ge 4s": 20, "In 5p": 10, "the rest": 14}}, "structure": {"cell": {"a": 6.122, "c": 12.458}, "sites": [["In", "8d", 0.2283, 0.25, 0.125], ["Ge", "4a", 0, 0, 0], ["Se", "4b", 0, 0, 0.5]], "relaxed_in": "r²SCAN+rVV10", "starting_structure": "a calculated one from the Alexandria database"}, "ground_state": {"method": "r²SCAN+rVV10", "program": "our DFT code", "energy_above_hull_meV_per_atom": 15, "magnetic_order": "none"}, "notes_on_the_results": {"notes": ["Part of In 5p lies far down, among the s bands, which pull its lower mark down to −10.9 eV, and can pull its centre too, which comes out at −3.64 eV, so neither is given as a value.", "At the conduction-band bottom the band is so light that few k-points lie near it, so the shares within 0.3 eV of it may be off by 10 points.", "The remaining notes are on the crystal's structure and ground state.", "In r²SCAN+rVV10, a gap as narrow as this crystal's is often half the real one, or less."]}, "run_times": {"this_property": ["Our DFT code, r²SCAN+rVV10 single point with density of states (8 atoms, 6×6×6 k-mesh, 10×10×10 k-mesh for the density of states): 20 s on 16 vCPUs (AMD EPYC)."]}}